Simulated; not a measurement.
{"formula": "ScHf2Fe", "space_group": "Cmcm", "property": "orbital make-up of the electronic states", "method": {"name": "r²SCAN, with Löwdin's projections of the states", "program": "our DFT code", "known_error": "In our tests on 61 crystals, our DFT code and VASP agreed within 0.05 eV on a centre and 1 point on a share nine times in ten, but another choice of orbitals often changes a share by 10 to 60% of itself, and typically moves a centre by 0.1 eV, or by 0.3 for an early metal's d and 0.7 for a metal's p."}, "notes": ["Our DFT code projects the states on free atoms' orbitals, made orthogonal by Löwdin's method, and our own script averages over energy, so counts and shares are approximate.", "A shell's centre is the mean energy of the middle 80% of its filled states, over all its element's atoms, and its marks are the means around their 10% and 90% points. Its count includes its share of the bonds, so a formally empty shell has one too.", "Energies are from the Fermi level, and states are counted down to −12 eV, or −17 for Sc 3d and Hf 5d. A shell may have gaps between its marks, so its centre is a mean and needn't be a level. Weight in a distant band can pull a mark far out, and the centre too.", "Densities of states are of both spins, and are converged to about 5%, except beside narrow peaks and in dips. Those at the Fermi level are averaged over about 0.1 eV, so beside a steep edge they take in its tail.", "The rest of the states lies in shells that aren't named, such as most elements' outer s, or in no orbital, as between the atoms. Most metals' empty p shells aren't projected on, so their neighbours' counts and shares take in part of that weight.", "The d shell of Sc is wide enough to take in part of the neighbours' states, so its weight in the filled states and at the Fermi level can be too high.", "These states are calculated without spin–orbit coupling, which would split Hf 5d.", "The remaining notes are on the crystal's structure and ground state.", "r²SCAN puts the magnetic metals Cr, Fe and Co too low in energy beside many of their compounds, so one that has been made can seem unstable, most of all where that element is among its competing phases.", "r²SCAN can give a metal moments that are too large, or that the real one lacks, and can choose the wrong order."], "values": {"filled_shells": {"Sc 3d": {"electrons_per_atom": 1.8, "centre_eV": -1.36, "lower_mark_eV": -3.3, "upper_mark_eV": -0.2}, "Hf 5d": {"electrons_per_atom": 3.1, "centre_eV": -1.71, "lower_mark_eV": -3.4, "upper_mark_eV": -0.3}, "Fe 3d": {"electrons_per_atom": 6.9, "centre_eV": -1.99, "lower_mark_eV": -3.1, "upper_mark_eV": -0.8}}, "states_at_the_fermi_level_per_eV_per_atom": 0.95, "mean_states_per_eV_per_atom_in_ranges_from_the_fermi_level": {"−1.5 to 0 eV": 1.12, "−0.3 to 0 eV": 1.0, "0 to 0.3 eV": 0.81, "0 to 1.5 eV": 1.07}, "shares_at_the_fermi_level_percent": {"Hf 5d": 46, "Sc 3d": 24, "Fe 3d": 14, "the rest": 15}, "states_at_the_fermi_level_per_eV_per_atom_of_its_element": {"Sc 3d": 0.92, "Hf 5d": 0.88, "Fe 3d": 0.54}}, "structure": {"cell": {"a": 3.387, "b": 11.139, "c": 8.391}, "sites": [["Sc", "4c", 0, 0.0615, 0.25], ["Hf", "8f", 0, 0.3595, 0.0595], ["Fe", "4c", 0, 0.7546, 0.25]], "relaxed_in": "r²SCAN", "starting_structure": "a calculated one from the Alexandria database"}, "ground_state": {"method": "r²SCAN", "program": "our DFT code", "energy_above_hull_meV_per_atom": 111, "magnetic_order": "antiferromagnetic"}, "notes_on_the_results": {"notes": ["Within 1.5 eV of the Fermi level the density of states, per eV and atom and averaged over about 0.1 eV, is highest (1.60) at −0.90 eV. Within 1.5 eV of the Fermi level it is lowest (0.79) at +0.25 eV."]}, "run_times": {"this_property": ["Our DFT code, r²SCAN single point with density of states (16 atoms, 220 k-points, 912-point k-mesh for the density of states, spin-polarised): 3.3 min on 16 vCPUs (AMD EPYC)."]}}